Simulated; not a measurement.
{"formula": "Si3N4", "space_group": "Fd-3m", "property": "surface energy and band edges", "of": {"face": "(3 1 1)", "terminations": ["3 N, with N at 0.13 Å beneath it as cut", "Si, with 3 N at 0.54 Å beneath it as cut"]}, "method": {"name": "r²SCAN on a slab", "program": "dft"}, "notes": ["The cut breaks 22.2 Si–N (1.77 to 1.88 Å) bonds per nm², for the two new faces together.", "The slab's two sides differ, so its energy and stress are their means, and any pair of numbers is in the order of the terminations.", "The slab is bare and stoichiometric. A learned potential (PET-OMat) chose its cut.", "The remaining notes are on the crystal's structure and ground state.", "The gap in r²SCAN is typically 20 to 30% too narrow, by our tests."], "caution": "Some of these results are doubtful; see the notes after them.", "values": {"mean_surface_energy_J_per_m2": null, "ionisation_energy_eV": null, "electron_affinity_eV": null}, "structure": {"origin_choice": 2, "cell": {"a": 7.73}, "sites": [["Si", "8a", 0.125, 0.125, 0.125], ["Si", "16d", 0.5, 0.5, 0.5], ["N", "32e", 0.2574, 0.2574, 0.2574]], "relaxed_in": "r²SCAN", "starting_structure": "a calculated one from the Open Quantum Materials Database", "slab": {"atoms": 112, "thickness_A": 18.6, "surface_cell": {"a": 5.47, "b": 9.47, "gamma": 106.8}}}, "ground_state": {"method": "r²SCAN", "program": "dft", "energy_above_hull_meV_per_atom": 161, "magnetic_order": "none"}, "notes_on_the_results": {"notes": ["As cut, the slab has an electric field inside, from a polar cut or from charge that passes between its sides, and it wasn't relaxed. Another termination of this face needn't have one. Such a field tilts a slab's levels, and makes its energy depend on its thickness. So its figures are unreliable, and none is given as a value.", "The remaining notes are on the crystal's structure and ground state.", "The crystal lies 161 meV per atom above another structure of this formula, a measured one (COD 2102550) in space group P6_3/m."], "on_the_method": {"known_error": "None applies, since it gives no value."}}, "run_times": {"this_property": ["The learned potential PET-OMat, first guess at the structure, which DFT may not use (14 atoms): 9 s on 4 vCPUs (AMD EPYC).", "The learned potential PET-OMat, screening and relaxations of candidate slabs, 3 runs (at most 128 atoms): from 2.2 min (1 face) to 4.9 min (8 faces) on 16 vCPUs (AMD EPYC), summing to 9.5 min.", "r²SCAN single point, 17 runs: from 13 s (70 atoms, 16 k-points, cell with vacuum) to 3.5 min (112 atoms, 60 k-points, cell with vacuum) on 16 vCPUs (AMD EPYC), summing to 21 min.", "r²SCAN single point, 5 runs (14 atoms): from 6 s (96 k-points) to 48 s (1,700 k-points) on 4 vCPUs (AMD EPYC), summing to 2.0 min.", "r²SCAN single point, 4 runs: from 5 s (14 atoms, 112 k-points) to 2.0 min (14 atoms, 1,680 k-points) on 4 vCPUs, summing to 3.3 min.", "r²SCAN relaxation in a fixed cell, 7 runs (cell with vacuum): from 25 s (84 atoms, 6 k-points, 7 steps) to 2.6 min (112 atoms, 28 k-points, 6 steps) on 16 vCPUs (AMD EPYC), summing to 7.8 min.", "HSE06 single point with band energies (14 atoms, 4×4×4 k-mesh, bands at 1 k-point): 16 s on 16 vCPUs (Intel Xeon).", "r²SCAN single point with band energies (14 atoms, 4×4×4 k-mesh, bands at 1 k-point): 4 s on 4 vCPUs (AMD EPYC).", "r²SCAN single point with band energies (140 atoms, 16 k-points, bands at 16 k-points, cell with vacuum): 90 s on 16 vCPUs (AMD EPYC).", "HSE06 single point, 3 runs (cell with vacuum): from 2.1 min (84 atoms, 9 k-points) to 2.9 min (84 atoms, 12 k-points) on 16 vCPUs (AMD EPYC), summing to 7.3 min.", "r²SCAN relaxation in a fixed cell (84 atoms, 9 k-points, cell with vacuum, 11 steps): 35 s on 16 vCPUs (AMD EPYC).", "Together these used 13 vCPU-hours.", "These runs were for 6 cuts of its faces together."]}}